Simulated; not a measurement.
{"formula": "PdCu6Ag", "space_group": "P4/mmm", "property": "electric field gradients and quadrupole couplings", "method": {"name": "r²SCAN", "program": "our DFT code", "known_error": "In our tests on 74 crystals, 83 quadrupole couplings of various elements lay typically 10% from the measured ones, and within 25% four times in five, though small ones can be far off."}, "notes": ["The gradients are for atoms at rest. Vzz is the tensor's principal value of largest size. A coupling is the size of eQVzz/h, for the isotope's tabulated quadrupole moment Q (Stone, IAEA, INDC(NDS)-0833, 2021). A site's number counts its element's sites in the structure's order.", "The gradient at Pd is what is left of large parts that cancel. In our repeats of gradients over 0.3 × 10²¹ V/m² that passed our other checks, our DFT code's and VASP's sizes differed by over a quarter at 3 of 36 sites of Pd and 12 of 55 of Pt."], "caution": "Some of these results are doubtful; see the notes after them.", "values": {"sites": {"Pd": {"Vzz_1e21_V_per_m2": -0.04, "asymmetry": 0.0, "isotope": "105Pd", "quadrupole_coupling_size_MHz": 0.646, "highest_NQR_line_MHz": 0.194}, "Cu1": {"Vzz_1e21_V_per_m2": 2.64, "asymmetry": 0.0, "Vzz_axis": "along c", "isotope": "63Cu", "quadrupole_coupling_size_MHz": 14.0, "highest_NQR_line_MHz": 7.02}, "Cu2": {"Vzz_1e21_V_per_m2": 0.8, "asymmetry": 0.0, "Vzz_axis": "along c", "isotope": "63Cu", "quadrupole_coupling_size_MHz": 4.25, "highest_NQR_line_MHz": 2.12}, "Cu3": {"Vzz_1e21_V_per_m2": 1.74, "asymmetry": 0.14, "Vzz_axis": "at right angles to c", "isotope": "63Cu", "quadrupole_coupling_size_MHz": 9.26, "highest_NQR_line_MHz": 4.65}, "Ag": {"Vzz_1e21_V_per_m2": null}}}, "structure": {"cell": {"a": 3.705, "c": 7.371}, "sites": [["Pd", "1a", 0, 0, 0], ["Cu", "1c", 0.5, 0.5, 0], ["Cu", "1d", 0.5, 0.5, 0.5], ["Cu", "4i", 0, 0.5, 0.2454], ["Ag", "1b", 0, 0, 0.5]], "relaxed_in": "r²SCAN", "starting_structure": "a calculated one from the Alexandria database"}, "ground_state": {"method": "r²SCAN", "program": "our DFT code", "energy_above_hull_meV_per_atom": 42, "magnetic_order": "none"}, "notes_on_the_results": {"notes": ["In 10²¹ V/m², Vzz comes out as −0.32 (asymmetry 0.00) at Ag. That isn't given as a value, since it changes much with the k-points.", "By Löwdin's projections, Cu1's d orbitals hold 9.80 electrons, and dxy + dx²−y² − (dxz + dyz)/2 − dz² is 0.00, with z along the axis of Vzz; Cu2's d orbitals hold 9.83 electrons, and dxy + dx²−y² − (dxz + dyz)/2 − dz² is 0.00, with z along the axis of Vzz; Cu3's d orbitals hold 9.81 electrons, and dxy + dx²−y² − (dxz + dyz)/2 − dz² is 0.00, with z along the axis of Vzz. These counts move charge from anions to cations, so they compare only between sites with like neighbours, and to about 0.03 electron. A positive imbalance makes Vzz more positive, but uneven p orbitals, which aren't counted, often outweigh it.", "At Pd, a coarser mesh of k-points may change the gradient by up to a quarter, or by 0.04 × 10²¹ V/m² where it is small."]}, "run_times": {"this_property": ["Our DFT code, r²SCAN single point with electric field gradients (8 atoms, 3,872 k-points): 20 s on 16 vCPUs (AMD EPYC).", "Our DFT code, r²SCAN single point with electric field gradients (8 atoms, 1,728 k-points): 40 s on 4 vCPUs (AMD EPYC).", "Our DFT code, r²SCAN single point (8 atoms, 968 k-points): 34 s on 4 vCPUs (AMD EPYC).", "Together these used 10 vCPU-minutes."]}}